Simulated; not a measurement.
{"formula": "TbCu4Au", "space_group": "F-43m", "property": "Bader charges", "method": {"name": "r²SCAN, with Bader's analysis of the density", "program": "our DFT code", "known_error": "In our tests on ten compounds of lanthanides with 4f in the core, our DFT code's charge on the lanthanide was 0.03 to 0.08 e higher than VASP's, and no other element's differed by more."}, "notes": ["A Bader charge is not an oxidation state: in a salt it's usually smaller, and in an alloy it also counts how the atoms share the space.", "Our own script averages the atoms' charges, and gives any maximum of the density on a bond between two like atoms of a non-metal or metalloid to those atoms.", "Electrons between the atoms, as in an electride, count as an atom's unless the density has a maximum there.", "The values leave out spin–orbit coupling.", "The remaining notes are on the crystal's structure and ground state.", "Tb is calculated as trivalent, with its 4f electrons held in the core, so their moment and levels are left out. Its PAW file is pslibrary's, regenerated with an added f projector that was set by agreement with VASP.", "The ground state's values with spin–orbit coupling are our DFT code's without it, plus the changes that VASP finds in r²SCAN, since our DFT code can't add it with our PAW files that hold 4f electrons in the core."], "structure": {"cell": {"a": 7.065}, "sites": [["Tb", "4a", 0, 0, 0], ["Cu", "16e", 0.624, 0.624, 0.624], ["Au", "4c", 0.25, 0.25, 0.25]], "relaxed_in": "r²SCAN", "starting_structure": "a calculated one from the Materials Project"}, "values": {"mean_charges_e": {"Tb": 1.58, "Cu": -0.18, "Au": -0.85}, "mean_basin_volumes_Å3": {"Tb": 15.0, "Cu": 12.9, "Au": 21.5}}, "ground_state": {"method": "r²SCAN", "program": "our DFT code", "energy_above_hull_meV_per_atom": 0, "magnetic_order_without_4f_moments": "none"}, "run_times": {"this_property": ["Our DFT code, r²SCAN single point with Bader charges (6 atoms, 1,024 k-points): 17 s on 4 vCPUs (AMD EPYC)."]}}